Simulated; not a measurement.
{"formula": "La8RhPd5", "space_group": "I-4", "property": "relaxed structure and formation energy", "method": {"name": "r²SCAN", "program": "dft", "known_error": "On alloys and other crystals with few anions or none in our tests, it missed measured formation enthalpies by 0.05 eV per atom and volumes by 1.5% on average. Its competing phases and elements may have used any of our builds. Put on one zero, their energies agreed within 0.13 meV per atom in nine of ten, but about one magnetic run in fifty ended in another state."}, "notes": ["A learned potential took the relaxation's first steps, and DFT finished it. No distortion of lower symmetry was looked for, except any that an order of spins or orbitals brings, so the crystal may be unstable against one.", "The hull is built from a list of measured and predicted phases of these elements, in the same method. Most of those were relaxed by a learned potential and then loosely by DFT, which in a few left the potential's cell as it was.", "In our tests the cohesive energies of 22 transition metals missed by 0.4 eV per atom on average, and a compound carries its elements' errors in proportion.", "The states at the Fermi level are averaged over about 0.1 eV.", "A label such as La1 counts that element's sites, in the structure's order.", "The formation energy is relative to double hcp La, fcc Rh and fcc Pd (ferromagnetic in r²SCAN, unlike the real metal; the moments lower that metal by about 10 meV per Pd atom).", "Our list of phases has no other structure of this formula, so none was compared."], "structure": {"cell": {"a": 9.119, "c": 9.254}, "sites": [["La", "8g", 0.0543, 0.1912, 0.3171], ["La", "8g", 0.0548, 0.2968, 0.9334], ["Rh", "2a", 0, 0, 0], ["Pd", "2c", 0, 0.5, 0.25], ["Pd", "8g", 0.1199, 0.2506, 0.6232]], "relaxed_in": "r²SCAN", "before_relaxation": {"source": "a calculated one from the Alexandria database", "space_group": "I-4", "cell": {"a": 9.136, "c": 9.249}, "sites": [["La", "8g", 0.0554, 0.1897, 0.3153], ["La", "8g", 0.0571, 0.2986, 0.9349], ["Rh", "2a", 0, 0, 0], ["Pd", "2c", 0, 0.5, 0.25], ["Pd", "8g", 0.1213, 0.2509, 0.6231]]}}, "values": {"formation_energy_eV_per_atom": -0.725, "energy_above_hull_meV_per_atom": 18, "cohesive_energy_eV_per_atom": 4.82, "band_gap_eV": 0.0, "states_at_fermi_level_per_eV_per_atom": 1.02, "unenhanced_sommerfeld_coefficient_mJ_per_K2_per_mol_of_atoms": 2.41, "density_g_per_cm3": 7.54, "volume_Å3_per_atom": 27.48, "magnetic_order": "none", "dimensions_of_bonding": 3, "is_polar": false, "nearest_neighbours_Å": {"La–Rh": 2.82, "La–Pd": 2.91}, "neighbours": {"La1": "5 Pd (3 at 2.91 to 2.95 and 2 at 3.40 to 3.51 Å), 1 Rh at 3.45 Å and 11 La at 3.62 to 4.26 Å", "La2": "1 Rh at 2.82 Å, 5 Pd (2 at 2.92 to 2.96 and 3 at 3.47 to 3.50 Å) and 9 La at 3.68 to 4.26 Å", "Rh": "8 La (4 at 2.82 and 4 at 3.45 Å)", "Pd1": "8 La (4 at 2.93 and 4 at 3.50 Å)", "Pd2": "8 La (4 at 2.91 to 2.96 and 4 at 3.40 to 3.51 Å)"}, "lowest_mixture_of_other_formulas": [{"formula": "LaPd", "space_group": "Cmcm", "share_of_atoms": 0.643, "formation_energy_eV_per_atom": -0.844, "structure_is_from": "the Materials Project"}, {"formula": "La7Rh3", "space_group": "P6_3mc", "share_of_atoms": 0.238, "formation_energy_eV_per_atom": -0.572, "structure_is_from": "the Materials Project"}, {"formula": "La7Pd3", "space_group": "P6_3mc", "share_of_atoms": 0.119, "formation_energy_eV_per_atom": -0.534, "structure_is_from": "the Materials Project"}], "energy_above_that_mixture_meV_per_atom": 18}, "notes_on_the_results": {"notes": ["The relaxed crystal is itself among the listed phases, one from Alexandria.", "No lower state came from starting with parallel or opposed spins."]}, "run_times": {"relaxation_and_ground_state": ["The learned potential PET-MAD, first guess at the structure, which DFT may not use (14 atoms): 12 s on 4 vCPUs (AMD EPYC).", "r²SCAN single point, 2 runs (14 atoms): 32 s (96 k-points, light settings) and 80 s (3×3×3 k-mesh, spin-polarised) on 4 vCPUs (Intel Xeon).", "r²SCAN single point, 18 runs (14 atoms): from 11 s to 98 s (both of those: 96 k-points, spin-polarised, light settings) on 16 vCPUs, summing to 9.4 min.", "r²SCAN relaxation (14 atoms, 96 k-points, 5 steps): 31 s on 16 vCPUs (Intel Xeon).", "r²SCAN single point with band energies (14 atoms, 108 k-points, bands at 89 k-points): 76 s on 16 vCPUs (Intel Xeon).", "Together these used 3.1 vCPU-hours."]}}